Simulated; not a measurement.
{"material": "amorphous SiO₂/largely crystalline HfO₂ with an oxide layer of 50% Lu and 50% Yb", "family": "dipole layers between amorphous silica and largely crystalline hafnia", "design": {"dopant": "Lu", "codopant": "Yb", "share": 50}, "added_cations_1e14_per_cm2": {"Lu": 3.63, "Yb": 3.63}, "method": "Learned potentials made this structure. NEP89 quenched the two films, and PET-MAD relaxed them, and then, with every mass set to 25 u, melted the middle of the stack at 5000 K, held it at 3200 K for 4.5 ps, cooled it to 1400 K in 9 ps and then to 100 K, and relaxed it. r²SCAN in VASP at 420 eV (PAW, Γ point, dipole correction) then relaxed it for up to 12 steps, towards 0.12 eV/Å. Atoms tagged 0 stayed where the potentials put them, and those tagged 2 moved as one body. A threshold shift is the vacuum step of a blank, which is the same stack with a layer of HfO₂, less this stack's. The learned potential is poor for open 4f shells, so it melted Lu in place of Yb, and only the DFT relaxation tells the two apart. There Yb is trivalent, with its 4f electrons held in the core, so their levels are left out of the gap. Our DFT code has no PAW file of Eu, Gd or Yb with 4f in the core, so VASP calculated these cells. The undoped ones are our DFT code's.", "check_against_measurements": "This method missed its check: for six elements, differences between mean shifts were 0.32 V off, where 0.25 was allowed and predicting no change gives 0.44. That supports a large change's direction, and not its size. The other quantities are unchecked. No measured shift was compared for Lu. No measured shift was compared for Yb.", "limits": "There is no silicon channel, gate metal or fixed charge, and the layer was put at the interface by hand. The potentials have no explicit long-range electrostatics. PET-MAD's energies favour large dipoles more than r²SCAN's do, so it probably exaggerates differences between layers. The slab's free faces can set its gap. The melt's height is fixed by an assumed volume for each oxide, which the added thickness mostly repeats.", "note": "This is one small glass. Its step scatters from glass to glass by 0.6 to 1.2 V, depending on the layer, so only the mean of many is a prediction. A state's shares are of its weight inside VASP's PAW spheres, and another division would give other shares.", "zero_of_the_shifts": "The blank only adds HfO₂ to HfO₂, which should shift nothing, yet its vacuum step lies 0.26 ± 0.05 V from that of the stack with no layer, for an unknown cause. So the zero of these shifts is unsure by about that much, and those from the blank were mostly more negative than the measured ones.", "threshold_shift_of_all_cells_V": {"mean": -0.288, "standard_error": 0.083, "cells": 128, "mean_from_the_stack_with_no_layer": -0.023}, "r2SCAN": {"vacuum_step_hafnia_less_silica_eV": -1.591, "slab_gap_eV": 4.433, "highest_filled_state_shares": {"O": 0.92, "Si": 0.0, "Hf": 0.06, "Yb": 0.0, "Lu": 0.01}, "lowest_empty_state_shares": {"O": 0.2, "Si": 0.03, "Hf": 0.42, "Yb": 0.28, "Lu": 0.08}, "threshold_shift_V": -0.185, "largest_force_left_eV_per_angstrom": 0.434, "dopants": {"Lu": {"effective_coordination_number": 5.48, "oxygen_bond_angstrom": 2.192, "share_of_its_oxygens_on_Si": 0.75, "share_of_its_oxygens_on_Hf": 0.4}, "Yb": {"effective_coordination_number": 5.48, "oxygen_bond_angstrom": 2.218, "share_of_its_oxygens_on_Si": 0.74, "share_of_its_oxygens_on_Hf": 0.42}}, "Si_O_Si_bridges": 36, "oxygens_on_one_Si": 24, "O_O_bonds": 0}, "structure_from_the_learned_potentials": {"cell_angstrom": [10.5, 10.5, 30.0], "elements": "O O Si O Si Si Si O O O O Si O O O O O O O Si O Si O Si O Si Si O O Si O Si O O O O O Si O O Si O Si Si O O Si O O O O Si Si O O O Si O Si O O O O O O O O Si O Si Si O O O O O Hf O O Hf Hf Hf O O Hf O O O O O Hf O O Hf Hf Hf Hf O O O O O Hf O Hf O O O Hf O O O O O O O Hf Hf Hf Hf Hf O Hf Hf O O O O O O Hf O O Hf O O O Hf O O Hf O O O Yb O O O O O O O Yb Lu Yb Yb Lu O O O O Lu Lu O", "tags": "10101110010010010110101010010010010000111011101000000100111001110110001011212111111121122221121212111121122121122222111111212111111121111221111111111111111111111111", "positions_angstrom": [[3.527, 1.105, 10.216], [4.858, 1.587, 7.903], [4.886, 6.742, 9.825], [4.294, 5.002, 6.981], [8.598, 1.228, 11.16], [3.142, 1.761, 11.665], [1.24, 4.649, 13.694], [9.667, 4.363, 6.385], [8.791, 8.791, 8.529], [9.316, 0.37, 10.014], [9.619, 6.216, 8.049], [8.195, 3.984, 7.006], [3.987, 5.78, 10.786], [8.882, 0.385, 5.434], [7.023, 5.058, 6.65], [8.986, 2.814, 10.962], [2.601, 3.229, 6.169], [1.648, 1.614, 12.113], [6.601, 3.904, 10.707], [2.325, 1.642, 6.27], [1.732, 5.893, 14.566], [7.65, 1.052, 6.28], [1.934, 4.839, 12.213], [9.894, 7.629, 8.785], [0.5, 0.995, 20.668], [5.708, 5.776, 7.238], [1.197, 8.036, 6.509], [8.682, 5.412, 10.889], [0.794, 8.129, 8.107], [0.125, 5.529, 6.955], [5.588, 7.717, 10.914], [8.999, 10.402, 8.534], [2.305, 1.253, 7.873], [3.805, 3.236, 11.287], [0.942, 1.291, 5.527], [7.701, 0.554, 7.832], [5.988, 5.991, 8.825], [3.509, 1.893, 8.78], [6.653, 1.038, 14.132], [8.028, 7.969, 11.694], [3.513, 4.709, 11.873], [0.524, 9.231, 5.657], [6.502, 7.779, 12.268], [1.733, 9.699, 14.726], [9.014, 1.513, 15.138], [8.339, 3.732, 8.603], [7.99, 9.545, 17.005], [3.242, 3.494, 8.789], [4.696, 9.592, 7.346], [5.389, 7.23, 6.576], [7.774, 2.646, 6.227], [4.857, 0.524, 6.645], [4.173, 8.086, 7.254], [4.337, 4.548, 13.32], [3.883, 7.493, 8.747], [3.593, 0.827, 5.661], [8.114, 4.006, 10.22], [9.713, 6.648, 13.001], [9.2, 6.845, 11.473], [1.544, 5.079, 7.615], [6.196, 0.616, 5.746], [8.238, 0.468, 17.799], [4.173, 1.554, 12.99], [10.196, 7.438, 10.363], [0.556, 6.672, 5.888], [7.017, 1.033, 11.203], [10.215, 4.084, 13.66], [10.387, 0.167, 6.014], [2.803, 8.039, 6.393], [2.924, 4.26, 7.384], [7.532, 2.179, 14.907], [10.269, 0.291, 7.624], [5.028, 2.766, 21.26], [8.438, 1.105, 21.781], [6.058, 4.507, 22.742], [9.337, 9.352, 16.046], [1.784, 6.253, 23.719], [4.982, 6.27, 21.276], [1.882, 3.267, 14.393], [1.414, 6.206, 19.958], [3.001, 8.133, 17.551], [3.697, 0.89, 17.878], [2.97, 4.582, 19.922], [8.442, 7.953, 21.801], [9.469, 1.004, 23.497], [4.174, 4.255, 15.95], [3.022, 0.986, 19.949], [6.057, 1.006, 22.75], [8.255, 2.754, 23.844], [3.113, 8.005, 23.681], [6.946, 6.259, 22.124], [2.66, 2.811, 18.001], [0.458, 7.945, 20.52], [1.784, 9.75, 23.723], [4.041, 8.016, 21.817], [6.947, 2.755, 22.125], [1.578, 2.637, 19.817], [8.253, 6.249, 23.84], [7.669, 6.261, 20.144], [7.905, 8.166, 17.93], [2.048, 6.208, 18.077], [2.957, 8.144, 19.676], [9.47, 4.505, 23.484], [0.46, 9.229, 13.821], [3.741, 2.849, 14.662], [3.109, 1.002, 23.67], [0.032, 2.746, 22.781], [6.834, 5.75, 15.759], [6.947, 9.756, 22.128], [8.42, 4.438, 21.764], [2.489, 6.313, 21.802], [8.252, 9.75, 23.85], [0.031, 6.252, 22.784], [0.031, 9.75, 22.792], [6.056, 8.006, 22.751], [0.744, 4.5, 24.557], [4.024, 4.504, 21.791], [4.051, 1.015, 21.816], [6.598, 2.862, 18.184], [8.935, 4.651, 19.793], [3.584, 4.762, 17.873], [7.778, 9.76, 20.245], [9.469, 8.005, 23.493], [8.982, 8.056, 19.83], [3.111, 4.506, 23.669], [4.216, 6.703, 16.855], [3.196, 9.524, 14.133], [2.54, 9.705, 21.857], [5.385, 4.346, 18.502], [4.268, 9.576, 17.047], [8.098, 6.199, 17.194], [5.002, 9.753, 21.282], [0.743, 1.005, 24.566], [9.065, 0.902, 19.805], [8.165, 4.373, 17.964], [6.452, 6.426, 13.195], [7.786, 2.714, 19.932], [1.783, 2.752, 23.717], [0.742, 7.999, 24.564], [5.445, 1.336, 18.573], [1.457, 9.766, 20.054], [0.409, 4.384, 20.212], [9.364, 6.13, 15.756], [2.512, 2.775, 21.806], [0.215, 1.87, 13.634], [6.864, 9.527, 15.873], [1.909, 10.183, 18.083], [10.382, 2.094, 18.567], [9.216, 0.74, 12.583], [9.795, 6.341, 18.833], [6.294, 9.025, 13.282], [4.111, 1.4, 15.897], [5.039, 10.168, 14.891], [0.293, 7.356, 14.837], [8.246, 9.944, 14.024], [4.947, 5.997, 14.954], [0.006, 0.503, 17.049], [6.818, 2.668, 16.236], [10.077, 9.716, 19.022], [1.282, 0.689, 15.277], [1.682, 8.563, 16.007], [8.252, 5.311, 14.014], [6.067, 2.548, 12.158], [7.408, 3.367, 13.772]]}, "structure_after_r2SCAN": {"cell_angstrom": [10.5, 10.5, 30.0], "elements": "O O Si O Si Si Si O O O O Si O O O O O O O Si O Si O Si O Si Si O O Si O Si O O O O O Si O O Si O Si Si O O Si O O O O Si Si O O O Si O Si O O O O O O O O Si O Si Si O O O O O Hf O O Hf Hf Hf O O Hf O O O O O Hf O O Hf Hf Hf Hf O O O O O Hf O Hf O O O Hf O O O O O O O Hf Hf Hf Hf Hf O Hf Hf O O O O O O Hf O O Hf O O O Hf O O Hf O O O Yb O O O O O O O Yb Lu Yb Yb Lu O O O O Lu Lu O", "tags": "10101110010010010110101010010010010000111011101000000100111001110110001011212111111121122221121212111121122121122222111111212111111121111221111111111111111111111111", "positions_angstrom": [[3.535, 1.119, 10.219], [4.858, 1.587, 7.903], [4.846, 6.711, 9.793], [4.294, 5.002, 6.981], [8.552, 1.275, 11.1], [3.032, 1.724, 11.649], [1.032, 4.798, 13.643], [9.667, 4.363, 6.385], [8.791, 8.791, 8.529], [9.321, 0.416, 9.996], [9.619, 6.216, 8.049], [8.195, 3.984, 7.006], [3.899, 5.764, 10.708], [8.882, 0.385, 5.434], [7.023, 5.058, 6.65], [8.935, 2.87, 10.968], [2.601, 3.229, 6.169], [1.558, 1.478, 12.123], [6.504, 3.858, 10.617], [2.325, 1.642, 6.27], [1.454, 6.016, 14.573], [7.65, 1.052, 6.28], [1.743, 5.039, 12.17], [9.894, 7.629, 8.785], [0.305, 1.058, 20.419], [5.708, 5.776, 7.238], [1.197, 8.036, 6.509], [8.513, 5.48, 10.899], [0.794, 8.129, 8.107], [0.125, 5.529, 6.955], [5.486, 7.742, 10.851], [8.999, 10.402, 8.534], [2.305, 1.253, 7.873], [3.482, 3.264, 11.288], [0.942, 1.291, 5.527], [7.701, 0.554, 7.832], [5.988, 5.991, 8.825], [3.509, 1.893, 8.78], [6.621, 1.05, 13.991], [7.924, 8.08, 11.646], [3.3, 4.769, 11.795], [0.524, 9.231, 5.657], [6.381, 7.842, 12.182], [1.593, 9.711, 14.489], [8.943, 1.648, 15.096], [8.339, 3.732, 8.603], [7.819, 9.557, 16.79], [3.242, 3.494, 8.789], [4.696, 9.592, 7.346], [5.389, 7.23, 6.576], [7.774, 2.646, 6.227], [4.857, 0.524, 6.645], [4.173, 8.086, 7.254], [4.163, 4.63, 13.214], [3.883, 7.493, 8.747], [3.593, 0.827, 5.661], [8.037, 4.041, 10.201], [9.493, 6.742, 13.035], [9.08, 6.908, 11.473], [1.544, 5.079, 7.615], [6.196, 0.616, 5.746], [8.069, 0.483, 17.567], [4.127, 1.589, 12.931], [10.127, 7.437, 10.378], [0.556, 6.672, 5.888], [6.971, 1.067, 11.107], [10.019, 4.209, 13.604], [10.387, 0.167, 6.014], [2.803, 8.039, 6.393], [2.924, 4.26, 7.384], [7.439, 2.219, 14.797], [10.269, 0.291, 7.624], [4.827, 2.842, 21.0], [8.231, 1.168, 21.508], [5.854, 4.574, 22.452], [9.179, 9.361, 15.838], [1.579, 6.321, 23.428], [4.782, 6.343, 21.015], [1.716, 3.387, 14.255], [1.176, 6.235, 19.721], [2.865, 8.244, 17.365], [3.512, 0.985, 17.647], [2.778, 4.663, 19.673], [8.239, 7.968, 21.517], [9.264, 1.072, 23.206], [3.968, 4.37, 15.786], [2.832, 1.061, 19.703], [5.852, 1.074, 22.459], [8.05, 2.822, 23.553], [2.908, 8.072, 23.39], [6.742, 6.327, 21.833], [2.499, 2.906, 17.783], [0.316, 8.027, 20.288], [1.579, 9.818, 23.432], [3.834, 8.093, 21.527], [6.742, 2.823, 21.834], [1.392, 2.69, 19.553], [8.048, 6.316, 23.549], [7.448, 6.296, 19.794], [7.744, 8.208, 17.748], [1.875, 6.334, 17.877], [2.833, 8.29, 19.455], [9.266, 4.573, 23.193], [0.322, 9.153, 13.65], [3.569, 2.969, 14.514], [2.904, 1.07, 23.379], [-0.173, 2.814, 22.49], [6.525, 5.701, 15.62], [6.742, 9.824, 21.837], [8.201, 4.525, 21.491], [2.291, 6.379, 21.532], [8.047, 9.818, 23.559], [-0.174, 6.32, 22.493], [-0.174, 9.818, 22.502], [5.852, 8.074, 22.46], [0.539, 4.567, 24.266], [3.824, 4.581, 21.526], [3.856, 1.088, 21.551], [6.376, 2.972, 17.985], [8.774, 4.68, 19.552], [3.406, 4.89, 17.672], [7.624, 9.807, 20.005], [9.264, 8.072, 23.202], [8.847, 8.11, 19.593], [2.906, 4.574, 23.378], [4.075, 6.804, 16.703], [3.077, 9.569, 13.935], [2.36, 9.793, 21.598], [5.239, 4.523, 18.267], [4.115, 9.68, 16.837], [7.632, 6.21, 17.107], [4.812, 9.828, 21.016], [0.539, 1.072, 24.275], [8.882, 0.95, 19.545], [8.018, 4.374, 17.74], [6.341, 6.504, 13.115], [7.574, 2.767, 19.699], [1.578, 2.819, 23.426], [0.538, 8.067, 24.274], [5.237, 1.453, 18.371], [1.283, 9.844, 19.81], [0.233, 4.386, 19.993], [8.982, 6.297, 15.738], [2.322, 2.843, 21.534], [0.062, 2.003, 13.548], [6.689, 9.496, 15.669], [1.737, 10.275, 17.853], [10.212, 2.123, 18.306], [9.126, 0.777, 12.534], [9.677, 6.366, 18.732], [6.095, 9.101, 13.145], [3.956, 1.506, 15.711], [4.892, 10.276, 14.704], [0.014, 7.464, 14.9], [8.094, 9.896, 13.78], [4.694, 6.116, 14.767], [-0.176, 0.548, 16.796], [6.6, 2.701, 16.064], [9.91, 9.767, 18.789], [1.121, 0.702, 15.056], [1.562, 8.638, 15.828], [8.06, 5.366, 13.972], [5.989, 2.538, 12.089], [7.296, 3.409, 13.662]]}, "run_times": ["melt and quench of 2 cells with the learned potential PET-MAD, 64 runs (164 atoms): 2,031 to 5,452 s each on 4 vCPUs (AMD EPYC, Intel Xeon).", "r²SCAN relaxation in VASP, 128 runs (164 atoms): 2,058 to 8,592 s each on 16 vCPUs (AMD EPYC, Intel Xeon).", "HSE06 single point in VASP, 4 runs (164 atoms): 1,301 to 2,022 s each on 16 vCPUs (AMD EPYC, Intel Xeon)."]}